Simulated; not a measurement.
{"formula": "AgBi2F12", "space_group": "P-1", "property": "lattice thermal conductivity", "of": {"temperature_K": 300}, "method": {"name": "the phonons' Boltzmann equation with three-phonon, four-phonon and isotope scattering but none by spins, and wave-like tunnelling between branches, on forces from r²SCAN+rVV10", "program": "The DFT code, phono3py 4.13 and FourPhonon 1.3, with our own scripts for the force constants", "known_error": "Our test against measurement left out runs that failed such a check."}, "notes": ["The forces are those of the antiferromagnetic state that was calculated, at 0 K. Heat that the spins carry is left out, and so is their scattering of phonons. That scattering would lower the lattice's part, above all where the spins are disordered. In our test at 300 K, MnF₂, MnO and MnTe, and NiO and Fe₂O₃ with a U, came out at 0.7 to 1.4 times their measured conductivities, but Cr₂O₃ at 3.4 times.", "Wavevectors q are in the reciprocal axes of the conventional cell.", "The vibrations are calculated without spin–orbit coupling, which can shift them with such heavy atoms.", "The remaining notes are on the crystal's structure and ground state.", "Without a U, the gap in r²SCAN+rVV10 of a compound with moments on an open d shell can be several times too narrow.", "r²SCAN+rVV10 can choose the wrong magnetic order, or give one to a crystal that really has none."], "caution": "Some of these results are doubtful; see the notes after them.", "values": {"conductivity_W_per_m_K": null}, "structure": {"cell": {"a": 5.022, "b": 5.493, "c": 8.687, "alpha": 76.87, "beta": 89.71, "gamma": 66.81}, "sites": [["Ag", "1a", 0, 0, 0], ["Bi", "2i", 0.2293, 0.5283, 0.7188], ["F", "2i", 0.1854, 0.2384, 0.2785], ["F", "2i", 0.1668, 0.2657, 0.6167], ["F", "2i", 0.1946, 0.2806, 0.9344], ["F", "2i", 0.2959, 0.7486, 0.8712], ["F", "2i", 0.3133, 0.7605, 0.5342], ["F", "2i", 0.3457, 0.7027, 0.2207]], "relaxed_in": "r²SCAN+rVV10", "starting_structure": "a measured one from the Crystallography Open Database"}, "ground_state": {"method": "r²SCAN+rVV10", "program": "dft", "energy_above_hull_meV_per_atom": 0, "magnetic_order": "antiferromagnetic"}, "notes_on_the_results": {"notes": ["The conductivity isn't settled, since much of the heat would pass by tunnelling between modes, which this method overestimates in a crystal of weakly bound layers, chains or molecules.", "The solution itself came to 0.91 W/(m K), as a mean over directions. That and the figures below may be far off, and count as no values. The force constants were fitted to the forces in 70 randomly displaced supercells, with Born charges found by perturbation theory with PBEsol+U, on the crystal as relaxed in that, with a U of 5 eV on Ag.", "By direction, the solution came to 0.86 W/(m K) along a, 1.09 along b and 0.88 along c, and its principal values are 0.71, 0.94 and 1.09. The lowest lies 34° from the normal to b and c. The lowest isn't settled, since much of it is tunnelling between modes, which this method overestimates across weakly bound layers or chains.", "The heat capacity is 2.48 MJ/(m³ K). In displacements as large as classical thermal motion's, the cubic forces are 20% of the harmonic ones. The strongest bonds set that figure, which says little of a loosely held atom. Over all the modes, most of which carry little heat, the phonons' widths are on average 6.4% of their frequencies. Four-phonon collisions make 21% of the scattering of those that carry the heat.", "Half of the heat is carried by phonons below 32 cm⁻¹, and nine tenths below 169, in a spectrum that reaches 608 and whose widest gap runs from 541 to 571. Half is carried by free paths of over 5.1 nm, in modes that hold 1.5% of the heat capacity. Half is carried by phonons that are faster than 1.4 km/s, and half by those that live longer than 3.7 ps. These medians follow whichever modes still carry the heat, so more scattering can raise them.", "By frequency, in steps of 50 cm⁻¹ from zero, the shares of the heat are 70, 13, 5, 5, 2, 0, 0 and 1%, with 4% above 400. By branch, counted from the lowest at each wavevector, the first 6 carry 26, 23, 21, 4, 3 and 2%, and the other 39 together 22%.", "These are the 8 modes with the largest shares of the heat on this mesh of 495 wavevectors, each with its number of equivalent wavevectors, its frequency, speed and lifetime, and their joint share: branch 1 at q = (1/11, 0, 0), ×2, 7 cm⁻¹, 1.9 km/s, 40 ps, 2.9%; branch 3 at q = (0, 1/9, 0), ×2, 21 cm⁻¹, 2.7 km/s, 15 ps, 2.5%; branch 2 at q = (1/11, 1/9, 0), ×2, 12 cm⁻¹, 1.8 km/s, 24 ps, 1.8%; branch 3 at q = (1/11, 1/9, 0), ×2, 20 cm⁻¹, 2.6 km/s, 11 ps, 1.7%; branch 3 at q = (0, 0, 1/5), ×2, 21 cm⁻¹, 2.6 km/s, 8.7 ps, 1.5%; branch 1 at q = (0, 1/9, 0), ×2, 9 cm⁻¹, 1.5 km/s, 31 ps, 1.5%; branch 2 at q = (0, 1/9, 0), ×2, 11 cm⁻¹, 1.5 km/s, 24 ps, 1.3%; branch 3 at q = (1/11, 0, 0), ×2, 14 cm⁻¹, 2.1 km/s, 13 ps, 1.3%. The modes nearest Γ also stand for the longer waves that the mesh misses, so their shares, and those of the lowest frequencies, depend on the mesh. The four-phonon rates are sampled at random, so the lifetime and share of a mode that is scattered mostly that way can be far off.", "It would be 23% higher without four-phonon scattering, the same with one isotope of each element, and the same by relaxation times, which treat every collision as resisting the flow. Tunnelling between modes gives 34% of it, or 0.31 W/(m K), which is left out of the shares of the heat above. Our own correction for the longest sound waves, which phono3py's mesh samples poorly, gives 8% of the conductivity. In grains of 100 nm, whose walls scatter every phonon, it is 0.85 W/(m K), or 93% as much. Of the heat in those grains, tunnelling aside, half is carried below 36 cm⁻¹ and nine tenths below 180, and the lowest three branches carry 66%. Tunnelling isn't calculated again for the mean values without four-phonon scattering, with one isotope of each element and in grains, but is held at 0.31 W/(m K).", "By the fitted force constants, the lowest optical mode at Γ is 55 cm⁻¹, with 68% of its kinetic energy on Bi and 32% on F; and the lowest mode of the waves that double the cell, at q = (0, 0, 1/2), is 22 cm⁻¹, with 56% of its kinetic energy on Bi, 27% on F and 17% on Ag. Under 40 cm⁻¹ the fit can be off by tens of cm⁻¹, and can hide a weak instability.", "At 300 K its phonons are strongly damped. Heat then also shifts their frequencies, which is left out, and can change the value by a third or more.", "A separate calculation of its harmonic spectrum, by frozen waves, found no imaginary mode at its own wavevectors.", "The remaining notes are on the crystal's structure and ground state.", "Its volume ends 6% smaller than in the measured structure from which it began. The calculation leaves out thermal and zero-point expansion."]}, "run_times": {"this_property": ["Drawing of randomly displaced supercells: 5 s on 4 vCPUs (AMD EPYC).", "r²SCAN+rVV10 single point, 74 runs (spin-polarised): from 22 s (90 atoms, 4 k-points) to 4.2 min (150 atoms, 9 k-points) on 16 vCPUs, summing to 87 min.", "PBEsol+U single point, 2 runs (30 atoms, 24 k-points, spin-polarised): 7 to 10 s each on 16 vCPUs (AMD EPYC).", "PBEsol+U search for the lowest filling of the orbitals (30 atoms, 8 k-points, spin-polarised, light settings): 13 s on 4 vCPUs (AMD EPYC).", "PBEsol+U relaxation, 3 runs (30 atoms, spin-polarised): from 18 s (24 k-points, 2 steps) to 39 s (24 k-points, 14 steps) on 16 vCPUs (AMD EPYC), summing to 87 s.", "PBEsol+U single point with band energies, 2 runs (30 atoms, 84 k-points, spin-polarised): 30 s (bands at 86 k-points) and 32 s (bands at 81 k-points) on 16 vCPUs (AMD EPYC).", "PBEsol+U DFPT permittivity and Born charges with their ground state (30 atoms, 36 k-points, 96-point k-mesh for the field's response in a reduced basis, spin-polarised): 13 min on 16 vCPUs (AMD EPYC).", "phono3py and FourPhonon, phonon Boltzmann transport with three-phonon scattering and randomly sampled four-phonon processes, after a fit of force constants to given forces (15 atoms, 495 three-phonon q-points): 9.9 min on 16 vCPUs (AMD EPYC).", "Together these used 30 vCPU-hours."]}}